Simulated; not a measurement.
{"formula": "Mg2Ni", "space_group": "I4/mmm", "property": "electric field gradients and quadrupole couplings", "method": {"name": "r²SCAN", "program": "our DFT code", "known_error": "In our tests on 74 crystals, none a known magnet or with a U, 83 quadrupole couplings lay typically 10% from the measured ones, but small ones can be far off, and in four salts with nearly degenerate d orbitals Fe's Mössbauer splittings were mostly 1.6 to 3 times too large."}, "notes": ["The gradients are for atoms at rest. Vzz is the tensor's principal value of largest size. A coupling is the size of eQVzz/h, for the isotope's tabulated quadrupole moment Q (Stone, IAEA, INDC(NDS)-0833, 2021).", "The gradient at Ni is less sure than the known error says. In our repeats of gradients over 0.3 × 10²¹ V/m² that passed our other checks, our DFT code's and VASP's sizes differed by over a quarter at 17 of 48 sites of Ni and 12 of 44 of Ir, against 4% of all others.", "The gradients are those of the magnetic state, whose order, uneven filling of the orbitals or slight distortion can give a site a gradient or an asymmetry that the structure's symmetry forbids. Where it makes a site's atoms differ, the largest is given. An NQR line leaves out the hyperfine field of that order, which would split it."], "caution": "Some of these results are doubtful; see the notes after them.", "values": {"sites": {"Mg": {"Vzz_1e21_V_per_m2": 0.59, "asymmetry": 0.0, "Vzz_axis": "along c", "isotope": "25Mg", "quadrupole_coupling_size_MHz": 2.82, "highest_NQR_line_MHz": 0.846}, "Ni": {"Vzz_1e21_V_per_m2": -1.34, "asymmetry": 0.0, "isotope": "61Ni", "quadrupole_coupling_size_MHz": 5.26, "highest_NQR_line_MHz": 2.63}}}, "structure": {"cell": {"a": 3.062, "c": 10.544}, "sites": [["Mg", "4e", 0, 0, 0.3591], ["Ni", "2a", 0, 0, 0]], "relaxed_in": "r²SCAN", "starting_structure": "a calculated one from the Open Quantum Materials Database"}, "ground_state": {"method": "r²SCAN", "program": "our DFT code", "energy_above_hull_meV_per_atom": 44, "magnetic_order": "ferromagnetic"}, "notes_on_the_results": {"notes": ["At Ni, a coarser mesh of k-points may change the gradient by up to a quarter, or by 0.04 × 10²¹ V/m² where it is small.", "The remaining notes are on the crystal's structure and ground state.", "The crystal lies 44 meV per atom above another structure of this formula, a measured one (COD 1008171) in space group P6_222.", "DFT often gives a metal weak moments that the real one lacks, so this one's may not be real."]}, "run_times": {"this_property": ["Our DFT code, r²SCAN single point with electric field gradients, 2 runs (3 atoms, spin-polarised): 37 s (8,000 k-points) and 67 s (21,600 k-points) on 16 vCPUs (Intel Xeon)."]}}